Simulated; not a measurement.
{"formula": "HfRhSn", "space_group": "F-43m", "property": "orbital make-up of the electronic states", "method": {"name": "r²SCAN, with Löwdin's projections of the states", "program": "our DFT code", "known_error": "In our tests on 61 crystals, our DFT code and VASP agreed within 0.05 eV on a centre and 1 point on a share nine times in ten, but another choice of orbitals often changes a share by 10 to 60% of itself, and typically moves a centre by 0.1 eV, or by 0.3 for an early metal's d and 0.7 for a metal's p."}, "notes": ["Our DFT code projects the states on free atoms' orbitals, made orthogonal by Löwdin's method, and our own script averages over energy, so counts and shares are approximate.", "A shell's centre is the mean energy of the middle 80% of its filled states, over all its element's atoms, and its marks are the means around their 10% and 90% points. Its count includes its share of the bonds, so a formally empty shell has one too.", "Energies are from the Fermi level, and states are counted down to −12 eV, or −17 for Hf 5d, Sn 5s and Sn 5p. A shell may have gaps between its marks, so its centre is a mean and needn't be a level. Weight in a distant band can pull a mark far out, and the centre too.", "Densities of states are of both spins, and are converged to about 5%, except beside narrow peaks and in dips. Those at the Fermi level are averaged over about 0.1 eV, so beside a steep edge they take in its tail.", "The rest of the states lies in shells that aren't named, such as most elements' outer s, or in no orbital, as between the atoms. Most metals' empty p shells aren't projected on, so their neighbours' counts and shares take in part of that weight.", "These states are calculated without spin–orbit coupling, which would split Hf 5d and Sn 5p."], "structure": {"cell": {"a": 6.302}, "sites": [["Hf", "4a", 0, 0, 0], ["Rh", "4c", 0.25, 0.25, 0.25], ["Sn", "4b", 0.5, 0.5, 0.5]], "relaxed_in": "r²SCAN", "starting_structure": "a calculated one from the Open Quantum Materials Database"}, "values": {"filled_shells": {"Hf 5d": {"electrons_per_atom": 2.7, "centre_eV": -2.05, "lower_mark_eV": -5.6, "upper_mark_eV": -0.1}, "Rh 4d": {"electrons_per_atom": 8.4, "centre_eV": -2.59, "lower_mark_eV": -3.9, "upper_mark_eV": -1.3}, "Sn 5s": {"electrons_per_atom": 1.3, "centre_eV": -7.55, "lower_mark_eV": -8.6, "upper_mark_eV": -3.3}, "Sn 5p": {"electrons_per_atom": 3.0, "centre_eV": -2.47, "lower_mark_eV": -4.5, "upper_mark_eV": -0.2}}, "states_at_the_fermi_level_per_eV_per_atom": 1.19, "mean_states_per_eV_per_atom_in_ranges_from_the_fermi_level": {"−1.5 to 0 eV": 0.75, "−0.3 to 0 eV": 1.58, "0 to 0.3 eV": 0.89, "0 to 1.5 eV": 0.22}, "shares_at_the_fermi_level_percent": {"Hf 5d": 47, "Sn 5p": 27, "Rh 4d": 21, "the rest": 5}, "states_at_the_fermi_level_per_eV_per_atom_of_its_element": {"Hf 5d": 1.68, "Rh 4d": 0.74, "Sn 5s": 0.017, "Sn 5p": 0.95}}, "ground_state": {"method": "r²SCAN", "program": "our DFT code", "energy_above_hull_meV_per_atom": 24, "magnetic_order": "none"}, "notes_on_the_results": {"notes": ["Within 1.5 eV of the Fermi level the density of states, per eV and atom and averaged over about 0.1 eV, is highest (1.75) at −0.15 eV. It stays above half of that from −0.38 to +0.18 eV. Within 1.5 eV of the Fermi level it is lowest (0.000) at +1.20 eV.", "The remaining notes are on the crystal's structure and ground state.", "The crystal lies 24 meV per atom above another structure of this formula, one from the Materials Project in space group P-62c."]}, "run_times": {"this_property": ["Our DFT code, r²SCAN single point with density of states (3 atoms, 10×10×10 k-mesh, 18×18×18 k-mesh for the density of states): 55 s on 4 vCPUs (Intel Xeon)."]}}